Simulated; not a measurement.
{"step": "AlF3* → AlF2* + F*", "face": "Pt(111)", "about": "Part of a network of reactions for the thermal atomic layer deposition of Pt on itself. The slab was cut from the crystal at rev-vdW-DF2's lattice (a = 3.954 Å), and is 6.8 Å thick, with its lowest 50% of atoms held. In rev-vdW-DF2's tests of this slab with Cl, CO and an adatom, a finer k-mesh than the energies' moved an energy of adsorption by up to 0.02 eV (1.5%), a wider cell (where the site was the same) by 0.03 eV (1.7%), and more held layers by 0.04 eV (2.7%), where the percentages are of those energies' mean size.", "method": "Plane-wave PAW DFT in our DFT code. rev-vdW-DF2 made the structures and vibrations, from starts that learned potentials proposed, and r²SCAN+rVV10, optB88-vdW and RPBE are single points on those structures. optB88-vdW is close kin to rev-vdW-DF2, so their agreement shows little, and RPBE has no dispersion, so it binds large fragments too weakly. A star marks what is adsorbed. Each fragment is alone in its cell on a clean face, where a film that grows is crowded and rough. Energies are electronic, with no zero-point energy unless they say so. The slab is Pt76, with its lowest 38 atoms held, in a cell of 1.29 nm² by 22.5 Å, with a dipole correction. Its k-mesh is 2×2 shifted for structures and 3×3 shifted for energies, which are extrapolated from a Gaussian smearing of 0.2 eV. Each energy had a search for lower electronic states. rev-vdW-DF2's also tested for a magnet, and the other methods have spin only where it found one. Wavenumbers are with the slab held still, so by the reduced mass the stretch of a bond to one of its atoms is too low, by up to about half where that atom is much the lighter. Reactants and products are each at their lowest found, and apart, from runs that aren't among those timed here. Free molecules and solids were relaxed in rev-vdW-DF2 too, in cells and meshes of their own, and each method has one cutoff for them and the slab. Atoms count as bonded within 1.22 times the sum of their covalent radii plus 0.1 Å, and hollows of different stacking aren't told apart.", "search": "The learned potential PET-MAD began 18 scans and 40 guesses with the bonds half made, and refined the lowest, which it also tried at 24 other places. Another learned potential climbed from 32 copies of the lowest tops. DFT tried 3 of the lowest paths, and a lower one may exist. Moves between sites and conformers are taken to be faster than the step. One calculator jumped between all these structures, which is the likely cause of any warning on its trajectory's energy.", "known_errors": ["Against 15 barriers of small molecules on Ru, Rh, Ir and NiAl, derived from measurements (three are those of functionals that match molecular beams, one of them RPBE), the mean absolute error was 0.41 eV (46% of the mean size) in rev-vdW-DF2, 0.50 (55%) in r²SCAN+rVV10, 0.35 (39%) in optB88-vdW and 0.16 (18%) in RPBE. On average rev-vdW-DF2 put the 7 from the gas 0.56 eV (77%) too low, the 5 splittings on the surface 0.29 eV (31%) too low and the 3 recombinations 0.28 eV (22%) too high. In rev-vdW-DF2, 29 differences between them of over 0.2 eV (0.87 on average) were 58% off, and 86% had the right sign. So rev-vdW-DF2 missed our pass mark (0.2 eV and 25%, with differences under 50% off and 85% right in sign). RPBE met it. Trends between faces are barely tested. No measured case had a halogen, a precursor or a large ligand, or was on Mo or a silicide.", "In all 26 whole reactions that were checked against tabulated enthalpies (of metal halides, carbonyls and RuO₄), all four methods put the way from the gaseous precursor to the film too far uphill, by a mean 1.6 to 1.9 eV a molecule (47% to 57% of the mean size). Their spread doesn't show this error, and how it's shared among the steps is unknown.", "A random 162 steps were searched again on PET-MAD alone, about three times as hard and from another seed. In rev-vdW-DF2 its top was over 0.1 eV lower (about 14% of a typical barrier) in 24, and that much higher in 11. Only 10 of the lower ones were converged saddles that lead to the products, and those were at most 0.5 eV lower.", "As a test of the program alone, VASP made r²SCAN+rVV10 single points on the same structures for 1099 steps of smaller fragments without spin. Its barriers differed from our DFT code's by a mean 0.004 eV (0.6% of their mean size), and by at most 0.03."], "outcome": "The top is a saddle that was converged on DFT's forces, with a negative curvature along its mode. DFT relaxations from its two sides gave the structures before and after it. Those could stop at 0.05 eV/Å, so either may be a shelf and no true minimum.", "top_above_the_reactants_eV": {"rev-vdW-DF2": 1.22, "r²SCAN+rVV10": 1.25, "optB88-vdW": 1.27, "RPBE": 1.2, "range": "0.07 eV, 6% of their mean size (0.05 eV without RPBE)"}, "top_above_the_free_molecule_eV": {"rev-vdW-DF2": 0.22, "r²SCAN+rVV10": -0.12, "optB88-vdW": 0.2, "RPBE": 0.87, "range": "0.99 eV, 281% of their mean size (0.34 eV without RPBE)", "signs": "differ"}, "reaction_energy_eV": {"rev-vdW-DF2": 1.16, "r²SCAN+rVV10": 1.18, "optB88-vdW": 1.22, "RPBE": 1.11, "range": "0.11 eV, 9% of their mean size (0.06 eV without RPBE)", "signs": "agree"}, "rates": {"about": "By transition-state theory, at kT/h over the highest in free energy of the top and the two sides, with no tunnelling, diffusion or count of equivalent paths. Where two fragments meet, a constant is per site, and is to be multiplied by both coverages. The adsorbate's atoms vibrate harmonically on a rigid slab, with imaginary modes and those under 50 cm⁻¹ raised to that, which understates the entropy of what is loosely bound.", "°C": [200, 300, 400], "forward": {"rev-vdW-DF2_zero_point_change_to_the_top_eV": -0.02, "rev-vdW-DF2_prefactor_over_the_top_at_300_°C_per_s": "4.3e+12", "log10_rate_constant_per_s": {"rev-vdW-DF2": [-0.1, 2.2, 3.7], "r²SCAN+rVV10": [-0.4, 1.9, 3.5], "optB88-vdW": [-0.6, 1.7, 3.4], "RPBE": [0.1, 2.3, 3.9], "range": [0.7, 0.6, 0.5], "range_without_RPBE": [0.5, 0.5, 0.3]}}, "backward": {"rev-vdW-DF2_zero_point_change_to_the_top_eV": -0.01, "rev-vdW-DF2_prefactor_over_the_top_at_300_°C_per_s": "2.4e+12", "log10_rate_constant_per_s": {"rev-vdW-DF2": [11.8, 11.9, 12.0], "r²SCAN+rVV10": [11.7, 11.9, 12.0], "optB88-vdW": [11.9, 12.0, 12.1], "RPBE": [11.4, 11.6, 11.7], "range": [0.5, 0.4, 0.4], "range_without_RPBE": [0.2, 0.1, 0.1]}}, "from_the_gas": {"about": "Of an ideal gas that is trapped at every collision, and then either leaves or takes this step, on 15 sites a nm².", "collisions_per_site_and_s_at_10_Pa": [8800.0, 8000.0, 7400.0], "log10_chance_per_collision": {"rev-vdW-DF2": [-5.8, -5.2, -4.7], "r²SCAN+rVV10": [-2.2, -2.2, -2.2], "optB88-vdW": [-5.5, -5.0, -4.6], "RPBE": [-12.7, -10.9, -9.6], "range": [10.5, 8.7, 7.4], "range_without_RPBE": [3.6, 3.0, 2.5]}}}, "in_rev-vdW-DF2": {"apart": {"AlF3*": "Al to 3 Pt", "AlF2*": "Al to 2 Pt", "F*": "F to 1 Pt"}, "along_the_path": {"before": {"eV_against_the_top_on_the_structures_mesh": -1.23, "parting_Al1–F4_Å": 1.71, "bonded": "Al to 2 Pt"}, "top": {"eV_against_the_top_on_the_structures_mesh": 0.0, "parting_Al1–F4_Å": 3.05, "bonded": "Al to 3 Pt; F to 1 Pt"}, "after": {"eV_against_the_top_on_the_structures_mesh": -0.01, "parting_Al1–F4_Å": 3.55, "bonded": "Al to 3 Pt; F to 1 Pt"}}, "at_the_top": {"bonds_to_the_slab_Å": {"Al1–Pt(s)": [2.51, 2.59, 2.92], "F4–Pt(s)": [1.99]}, "own_bonds_Å": {"Al1–F2": 1.67, "Al1–F3": 1.66}, "bader_charge_e": 0.13, "bader_charges_e": {"Al1": 2.38, "F2": -0.84, "F3": -0.85, "F4": -0.56}, "work_function_eV": {"clean": 5.95, "with_it": 6.75}, "d_band_centre_of_the_bonded_atoms_when_clean_eV": -2.18, "largest_move_of_a_slab_atom_Å": 0.09, "wavenumbers_cm-1": "55i 51 74 78 92 106 155 164 293 457 717 844", "structure_Å": "Al1 0.00 0.00 2.12; F2 1.40 0.62 2.79; F3 -1.22 -0.39 3.18; F4 2.00 -2.30 2.04; Pt(s) -0.65 1.46 0.09; Pt(s) 1.95 0.38 -0.02; Pt(s) -0.35 -1.33 0.02; Pt(s) 2.24 -2.44 0.07"}}, "notes": ["No barrier was sought between the gas and its adsorbed state."], "run_times": ["a search for a fragment's poses with the learned potential PET-MAD (80 atoms): 543 s on 16 vCPUs (Intel Xeon).", "a search for a step's saddles with the learned potential PET-MAD (80 atoms): 1,485 s on 16 vCPUs (Intel Xeon).", "rev-vdW-DF2 search for a saddle and its ends in our DFT code, with the learned potential PET-MAD choosing the steps (80 atoms): 1,349 s on 16 vCPUs (AMD EPYC).", "rev-vdW-DF2 relaxation of a slab in our DFT code (76 atoms): 85 s on 16 vCPUs (Intel Xeon).", "rev-vdW-DF2 single point on a slab in our DFT code, with a search for lower electronic states, 3 runs (76 to 80 atoms): 46 to 482 s each on 16 vCPUs (AMD EPYC, Intel Xeon).", "r²SCAN+rVV10 single point on a slab in our DFT code, with a search for lower electronic states, 2 runs (76 to 80 atoms): 208 to 227 s each on 16 vCPUs (AMD EPYC).", "optB88-vdW single point on a slab in our DFT code, with a search for lower electronic states, 2 runs (76 to 80 atoms): 71 to 78 s each on 16 vCPUs (AMD EPYC).", "RPBE single point on a slab in our DFT code, with a search for lower electronic states, 2 runs (76 to 80 atoms): 78 to 106 s each on 16 vCPUs (AMD EPYC, Intel Xeon).", "searches for saddles and their ends with a learned potential, and not DFT (80 atoms): 14 s on one shared H100.", "rev-vdW-DF2 force constants of an adsorbate by finite differences in our DFT code (80 atoms): 371 s on 16 vCPUs (AMD EPYC)."]}